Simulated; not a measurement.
{"formula": "ZnMo2O7", "space_group": "P2_1", "property": "point defect", "of": {"defect": "interstitial H"}, "method": {"name": "HSE06 supercell at one k-point, with the atoms held where r²SCAN left them after a search in PBEsol, and corrected for its size", "program": "VASP 6.6.1, with our DFT code for the band gap and the permittivities, and pydefect 0.10.1 for the correction"}, "notes": ["Charges from +1 to −1 were calculated, in a supercell of 60 atoms whose images lie 9.8 Å apart. There, at one mean-value k-point, away from Γ, VASP relaxed eleven defect structures with PBEsol, and then, with r²SCAN, the best at each charge that the defect held. A relaxation stops, often at its first step in the second functional, once it is predicted to gain under 4 meV more in the first or 8 meV in the second, and that gain is counted. One that runs out of steps may have up to 50 meV left. The size correction (after Kumagai and Oba) uses a static permittivity of 6.3 to 8.3 by axis.", "Only its likeliest places were calculated, so a lower one may have been missed. Only the nearest neighbours are listed, so longer bonds may be left out.", "In such a compound of Mo, HSE06's gap may be too wide as well as too narrow, and the levels' depths err with it.", "The remaining notes are on the crystal's structure and ground state.", "In a wide-gap oxide of Ti, V, Nb, Ta, Mo or W, the gap in r²SCAN is typically 0 to 15% below the measured edge of absorption, by our tests."], "caution": "Some of these results are doubtful; see the notes after them.", "structure": {"cell": {"a": 5.303, "b": 8.843, "c": 7.757, "beta": 84.76}, "sites": [["Zn", "2a", 0.148, 0, 0.3988], ["Mo", "2a", 0.3249, 0.4749, 0.8893], ["Mo", "2a", 0.3853, 0.6155, 0.3385], ["O", "2a", 0.0248, 0.5058, 0.8195], ["O", "2a", 0.1965, 0.4894, 0.4658], ["O", "2a", 0.2543, 0.7882, 0.409], ["O", "2a", 0.3099, 0.0889, 0.5983], ["O", "2a", 0.4023, 0.2853, 0.8654], ["O", "2a", 0.3266, 0.5333, 0.1191], ["O", "2a", 0.4558, 0.0772, 0.244]], "relaxed_in": "r²SCAN", "starting_structure": "a calculated one from the Alexandria database"}, "values": {"host_band_gap_eV": 4.85, "stable_charges": [1, 0], "transition_levels": [{"charges": "+1/0", "above_valence_band_eV": 3.39, "below_conduction_band_eV": 1.46}]}, "ground_state": {"method": "r²SCAN", "program": "our DFT code", "energy_above_hull_meV_per_atom": 52, "magnetic_order": "none"}, "notes_on_the_results": {"notes": ["VASP then ran HSE06 on four of the defect's structures and on the perfect cell, with the atoms held. Those are the states that were stable in r²SCAN or might become so, and the hybrid hasn't tested any other charge. The valence-band top is the perfect cell's highest level, moved by r²SCAN's step from its k-point to the true top, and the gap of 4.9 eV is HSE06's by our DFT code.", "As the Fermi level rises through the gap, the defect's charge goes from +1 to 0. (+1/0) lies 3.39 eV above the valence-band top and 1.46 eV below the conduction-band bottom. No negative state was found to be stable in the gap (though the crossing (0/−1) lies only 0.03 eV inside the conduction band).", "Counting from the valence-band top, the study from r²SCAN's energies, in the same gap, has (+1/0) at 3.48 eV; (0/−1) at 4.57 eV.", "At a charge of +1, it has 1 O at 0.98 Å. At a charge of 0, with one unpaired electron and 70% of the atoms' spin on one Mo, it has 1 O at 0.98 Å.", "At a charge of −1, HSE06 leaves a force of 0.9 eV/Å, net of any in the perfect cell, on an atom of a localised state that misses being stable by 0.03 eV, so that state might gain up to some tenths of an eV by relaxing.", "At a charge of +1 at least one starting structure didn't settle, or rearranged the whole cell, and is left out. In r²SCAN the lowest state at a charge of −1 came from the proton's own structure, and lies 0.32 eV below the best from the other starting structures. From +1 to that state the H stays bonded to O, and the highest filled orbital then has its largest share, 38%, on one Mo.", "The remaining notes are on the crystal's structure and ground state.", "The crystal's relaxation moved far from the starting structure."], "on_the_method": {"known_error": "This sort of defect wasn't checked systematically, but donors' levels deeper than 0.1 eV were 0.3 eV from measured ones on average, and anion vacancies' 0.5 eV."}}, "run_times": {"this_property": ["Our DFT code, r²SCAN single point (20 atoms, 36 k-points): 18 s on 4 vCPUs (AMD EPYC).", "Our DFT code, HSE06 single point with band energies (20 atoms, 20 k-points, bands at 4 k-points): 2.8 min on 16 vCPUs (Intel Xeon).", "Our DFT code, r²SCAN single point with band energies (20 atoms, 60 k-points, bands at 4 k-points): 26 s on 4 vCPUs (AMD EPYC).", "Our DFT code, r²SCAN DFPT Γ-point phonons, permittivity and Born charges with their ground state (20 atoms, 36 k-points, further k-points of its own for the field's response): 78 s on 16 vCPUs (AMD EPYC).", "pydefect, finite-size charge corrections, 15 runs: 2 to 3 s each on 4 vCPUs, summing to 36 s.", "Its runs, timed or not, include those on the perfect crystal, and the semilocal search for the defect's structures."]}}